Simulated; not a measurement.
{"material": "amorphous Nb₀.₈Zr₀.₂O₂.₄ on monolayer WSe₂", "family": "amorphous insulators on monolayer channels", "design": {"channel": "WSe2", "host": "Nb", "guest": "Zr", "share": 0.2, "nitrogen": 0}, "what": "one periodic stack of amorphous Nb₀.₈Zr₀.₂O₂.₄ and monolayer WSe₂, with two interfaces", "formula": "Nb28W12Zr7H8O88Se24", "method": "A stack is periodic, with one perfect trigonal prismatic sheet of 12 formula units between the two faces of a film of the insulator. The film was melted and quenched alone by the learned potential PET-MAD, with every mass set to 25 u, and four hydrogens on each face, which extra anions balance (two H₂O in an oxide). Restraints kept it within 21 Å, the anions apart, and each hydrogen on an anion near its face. That potential, with D3's dispersion, laid the sheet on the film and set the stack's height. Then r²SCAN+rVV10 relaxed its atoms for up to about eight steps at Γ, and r²SCAN at one other k-point lined up the sheet and the film's middle by the potentials at their atoms. The insulator's edges are medians over 6 cells of the glass alone, which PET-MAD quenched and r²SCAN relaxed. They are from PBE0 with 1/ε∞ of exact exchange, in one snapshot of PET-MAD's zero-point and 300 K vibrations. The sheet is cut from the 2H crystal, as r²SCAN+rVV10 relaxes that. Its edges are the free sheet's in HSE06, each moved as spin–orbit coupling moves r²SCAN's. The code is our DFT code, but for the crystal, the spin–orbit shifts and the glass's ε∞, which are VASP's.", "check_against_measurements": {"summary": "This method failed its check, against 20 barriers for holes by photoemission on MoS₂ and WS₂ of one or more layers. A change of insulator was 1.31 eV off (root mean square), where 0.5 was allowed and predicting no change gives 1.28. The values were 1.0 eV off, and the worst, one each of TiO₂ and ZnO, 2.5 eV. Three changes of channel on silica were 0.95 eV off, against 0.57. Six conduction edges by internal photoemission were from 0.4 eV too low to 1.4 eV too high. These figures are from before hydrogen was tethered to the anions in the melt. The channel's gap, which the barrier for electrons subtracts, is unchecked, as are the density, the permittivity and the bonds.", "properties": {}}, "caveats": ["The barriers rest on the dipoles of the film's faces, which the potential and the assumed amount of hydrogen set, and the standard errors leave that out. The potential feels no long-range field, and nothing keeps a film unpolarised. So a stack's barriers are for the film's middle, between faces whose own can differ by 2 eV. An insulator that is grown on a sheet may meet it quite differently, and its screening of the sheet's gap isn't included.", "A stack has a gap if r²SCAN gives it over 0.3 eV at its one k-point. The others are averaged in, and the mean is unsound if they are the majority.", "By our own rule, a cell is partly crystallised if its cations' strongest Bragg peak is over half a perfect crystal's. Glassy ones have 0.15 to 0.4 of it, and some lie between.", "The hybrid's gaps of these glasses can miss those of real films by about 2 eV either way. Silica's is 9.9 eV against a measured 8.9 (Afanas'ev and Stesmans, 2000).", "The quick quench leaves defects in some films, such as molecules of water, or silicon with under four anions."], "this_stack": {"electron_barrier_ev": -0.471, "hole_barrier_ev": 3.825, "r2scan_gap_at_one_k_point_ev": 0.985}, "mean_of_all_stacks": {"electron_barrier_ev": -0.336, "hole_barrier_ev": 3.692, "percent_with_a_gap": 93.75}, "partly_crystallised": false, "strongest_bragg_peak_of_the_cations": 0.26, "closest_pair_across_without_hydrogen": {"atoms": "Se–O", "angstrom": 2.9}, "hydrogens_on_no_anion": 0, "oxygens_with_two_or_more_hydrogens": 0, "quench_ps": 14.1, "structure_from_learned_potential": {"lattice_angstrom": [[11.424, 0.0, 0.0], [-5.712, 9.894, 0.0], [0.0, 0.0, 26.591]], "sites_fractional": [["W", 0.1746, 0.6683, 0.0627], ["Se", 0.8406, 0.3346, 0.9996], ["Se", 0.8417, 0.3346, 0.125], ["W", 0.3424, 0.0021, 0.0622], ["Se", 0.0084, 0.6678, 0.0001], ["Se", 0.0079, 0.6683, 0.125], ["W", 0.1756, 0.1686, 0.0618], ["Se", 0.8426, 0.8355, 0.9995], ["Se", 0.8421, 0.8352, 0.1249], ["W", 0.3411, 0.5007, 0.0619], ["Se", 0.008, 0.1676, 0.9996], ["Se", 0.0086, 0.1685, 0.1245], ["W", 0.5088, 0.8358, 0.0622], ["Se", 0.1747, 0.5027, 0.0002], ["Se", 0.1731, 0.4994, 0.1239], ["W", 0.5088, 0.3344, 0.0628], ["Se", 0.1754, 0.0014, 0.9995], ["Se", 0.1759, 0.0029, 0.1241], ["W", 0.6766, 0.6683, 0.0619], ["Se", 0.3433, 0.3349, 0.0], ["Se", 0.3409, 0.3349, 0.1249], ["W", 0.8414, 0.0013, 0.0623], ["Se", 0.5083, 0.6681, 0.9996], ["Se", 0.51, 0.6682, 0.1234], ["W", 0.6745, 0.1682, 0.0626], ["Se", 0.3414, 0.8344, 0.9999], ["Se", 0.342, 0.8351, 0.1248], ["W", 0.8408, 0.5008, 0.0625], ["Se", 0.5087, 0.1683, 0.9997], ["Se", 0.5081, 0.1676, 0.1255], ["W", 0.0085, 0.8352, 0.0623], ["Se", 0.6748, 0.5004, 0.9996], ["Se", 0.6751, 0.5019, 0.1251], ["W", 0.007, 0.334, 0.0617], ["Se", 0.6752, 0.002, 0.9998], ["Se", 0.675, 0.0015, 0.1251], ["O", 0.8833, 0.8679, 0.4299], ["O", 0.9938, 0.3122, 0.3498], ["O", 0.229, 0.4921, 0.8186], ["O", 0.2951, 0.8764, 0.5475], ["Nb", 0.2133, 0.7299, 0.5925], ["O", 0.1977, 0.3634, 0.9122], ["O", 0.1005, 0.1038, 0.7365], ["O", 0.8015, 0.0038, 0.4813], ["Nb", 0.0669, 0.4094, 0.5], ["Nb", 0.1201, 0.3221, 0.8542], ["Zr", 0.8118, 0.2093, 0.8132], ["O", 0.4355, 0.6749, 0.4476], ["Nb", 0.4963, 0.088, 0.7742], ["Zr", 0.6814, 0.8838, 0.5344], ["O", 0.9477, 0.5322, 0.3638], ["O", 0.2675, 0.2531, 0.3463], ["O", 0.2503, 0.4575, 0.5022], ["O", 0.8163, 0.0168, 0.7182], ["O", 0.4519, 0.7133, 0.3002], ["O", 0.0186, 0.7499, 0.779], ["O", 0.7486, 0.3163, 0.3387], ["O", 0.6267, 0.042, 0.7899], ["O", 0.9918, 0.0517, 0.6497], ["O", 0.0018, 0.7423, 0.4249], ["O", 0.2081, 0.4187, 0.2886], ["Zr", 0.4734, 0.7426, 0.3747], ["Zr", 0.0422, 0.7533, 0.2837], ["O", 0.6637, 0.7038, 0.4872], ["O", 0.5492, 0.9466, 0.5193], ["O", 0.7764, 0.8233, 0.5849], ["O", 0.6907, 0.2589, 0.6633], ["Nb", 0.8715, 0.7071, 0.7276], ["O", 0.8145, 0.026, 0.8274], ["O", 0.4863, 0.7034, 0.5508], ["O", 0.2353, 0.31, 0.5919], ["O", 0.4961, 0.0611, 0.6112], ["Nb", 0.4011, 0.3197, 0.5862], ["O", 0.4757, 0.9322, 0.3692], ["Nb", 0.7978, 0.9212, 0.6414], ["O", 0.2514, 0.641, 0.3597], ["Nb", 0.4429, 0.3769, 0.3678], ["Nb", 0.4699, 0.0415, 0.54], ["O", 0.8459, 0.6002, 0.2829], ["O", 0.5212, 0.3253, 0.6387], ["Nb", 0.1961, 0.7978, 0.796], ["Nb", 0.2702, 0.6013, 0.2812], ["Nb", 0.7357, 0.9083, 0.775], ["O", 0.9719, 0.2747, 0.4525], ["Nb", 0.467, 0.1508, 0.6663], ["O", 0.7112, 0.5356, 0.7429], ["O", 0.4268, 0.2002, 0.5394], ["O", 0.9406, 0.2925, 0.8687], ["O", 0.3342, 0.6287, 0.2129], ["O", 0.5786, 0.4146, 0.3196], ["Nb", 0.9194, 0.5947, 0.5526], ["O", 0.0222, 0.1344, 0.2718], ["O", 0.824, 0.3574, 0.7643], ["Nb", 0.1518, 0.0323, 0.6845], ["O", 0.746, 0.5821, 0.3974], ["O", 0.6762, 0.8649, 0.3853], ["O", 0.1563, 0.8205, 0.3495], ["Nb", 0.0042, 0.2033, 0.7049], ["O", 0.1849, 0.3417, 0.6898], ["O", 0.5193, 0.1079, 0.2631], ["O", 0.799, 0.776, 0.6805], ["O", 0.2732, 0.8138, 0.4373], ["O", 0.5495, 0.2513, 0.7367], ["O", 0.4881, 0.3491, 0.4324], ["Nb", 0.0962, 0.2393, 0.3232], ["O", 0.9999, 0.0786, 0.3791], ["O", 0.827, 0.4447, 0.5913], ["O", 0.3166, 0.0616, 0.7175], ["O", 0.2935, 0.1236, 0.6302], ["O", 0.2166, 0.5618, 0.5987], ["O", 0.1515, 0.1822, 0.8338], ["O", 0.2768, 0.7587, 0.7474], ["O", 0.7606, 0.5144, 0.5017], ["O", 0.6232, 0.2231, 0.8318], ["O", 0.66, 0.2167, 0.5386], ["O", 0.5997, 0.8479, 0.659], ["Nb", 0.3779, 0.0123, 0.4063], ["O", 0.7488, 0.3362, 0.4394], ["O", 0.1876, 0.6891, 0.8497], ["O", 0.0918, 0.885, 0.2296], ["Zr", 0.5956, 0.3237, 0.4878], ["O", 0.763, 0.1359, 0.3919], ["Nb", 0.7546, 0.4063, 0.7131], ["O", 0.968, 0.861, 0.3241], ["Nb", 0.7669, 0.495, 0.3389], ["O", 0.4921, 0.4409, 0.5271], ["O", 0.8088, 0.7964, 0.7787], ["O", 0.9035, 0.5694, 0.6921], ["Nb", 0.2855, 0.4729, 0.6394], ["O", 0.9205, 0.2571, 0.6597], ["O", 0.497, 0.0041, 0.7098], ["O", 0.9636, 0.317, 0.5545], ["Nb", 0.0378, 0.9074, 0.387], ["O", 0.729, 0.054, 0.2888], ["O", 0.1415, 0.6532, 0.2669], ["Nb", 0.4504, 0.5833, 0.5018], ["O", 0.3167, 0.8056, 0.6472], ["Zr", 0.7891, 0.2402, 0.5978], ["O", 0.3347, 0.9811, 0.8121], ["O", 0.0652, 0.5819, 0.5281], ["O", 0.9813, 0.2539, 0.7697], ["O", 0.0503, 0.5106, 0.4394], ["O", 0.0523, 0.8525, 0.6898], ["O", 0.4658, 0.1517, 0.3622], ["Nb", 0.1371, 0.6813, 0.4007], ["O", 0.0456, 0.7135, 0.6045], ["Nb", 0.8228, 0.0168, 0.4118], ["O", 0.758, 0.0379, 0.5929], ["O", 0.4517, 0.4985, 0.6227], ["O", 0.4504, 0.5379, 0.3715], ["O", 0.9244, 0.7512, 0.5189], ["Nb", 0.813, 0.6892, 0.4613], ["O", 0.546, 0.7975, 0.7594], ["Nb", 0.4531, 0.8029, 0.6997], ["Nb", 0.888, 0.3472, 0.3996], ["O", 0.3555, 0.6145, 0.6892], ["O", 0.4751, 0.0991, 0.4642], ["Zr", 0.6159, 0.1069, 0.3242], ["O", 0.2169, 0.0255, 0.4109], ["H", 0.4301, 0.6659, 0.2089], ["H", 0.0716, 0.957, 0.2337], ["H", 0.8096, 0.0563, 0.2766], ["H", 0.4502, 0.1322, 0.265], ["H", 0.1295, 0.1415, 0.8002], ["H", 0.234, 0.501, 0.7826], ["H", 0.6262, 0.3086, 0.8351], ["H", 0.2114, 0.6174, 0.8443]]}, "structure_after_r2scan": {"lattice_angstrom": [[11.424, 0.0, 0.0], [-5.712, 9.894, 0.0], [0.0, 0.0, 26.591]], "sites_fractional": [["W", 0.1839, 0.7044, 0.055], ["Se", 0.8499, 0.3703, 0.9917], ["Se", 0.8511, 0.3703, 0.1177], ["W", 0.3508, 0.0369, 0.0553], ["Se", 0.0172, 0.7039, 0.9922], ["Se", 0.0171, 0.7033, 0.1179], ["W", 0.1847, 0.2041, 0.055], ["Se", 0.8511, 0.8703, 0.9921], ["Se", 0.851, 0.8706, 0.118], ["W", 0.3496, 0.5361, 0.0548], ["Se", 0.0176, 0.2029, 0.992], ["Se", 0.0174, 0.2042, 0.1175], ["W", 0.5174, 0.8713, 0.0548], ["Se", 0.1839, 0.5388, 0.9921], ["Se", 0.1815, 0.536, 0.1169], ["W", 0.5178, 0.3703, 0.0558], ["Se", 0.1844, 0.0371, 0.9923], ["Se", 0.1843, 0.0377, 0.1178], ["W", 0.6851, 0.7037, 0.055], ["Se", 0.3529, 0.3703, 0.9928], ["Se", 0.3502, 0.3704, 0.1183], ["W", 0.8508, 0.0367, 0.0549], ["Se", 0.5172, 0.7034, 0.9923], ["Se", 0.5179, 0.7042, 0.1169], ["W", 0.6842, 0.2036, 0.055], ["Se", 0.3507, 0.8709, 0.9921], ["Se", 0.3507, 0.8701, 0.1181], ["W", 0.8506, 0.5368, 0.055], ["Se", 0.5172, 0.2039, 0.9926], ["Se", 0.5177, 0.2029, 0.1183], ["W", 0.0174, 0.8705, 0.0552], ["Se", 0.6835, 0.5362, 0.9924], ["Se", 0.685, 0.5376, 0.1182], ["W", 0.0167, 0.3701, 0.0542], ["Se", 0.6844, 0.0374, 0.992], ["Se", 0.6845, 0.0371, 0.1178], ["O", 0.8734, 0.85, 0.4256], ["O", 0.9846, 0.2854, 0.3607], ["O", 0.2238, 0.489, 0.8078], ["O", 0.294, 0.8663, 0.5486], ["Nb", 0.2044, 0.7238, 0.5943], ["O", 0.218, 0.3987, 0.9054], ["O", 0.0973, 0.1008, 0.7387], ["O", 0.799, 0.9859, 0.4759], ["Nb", 0.0707, 0.4094, 0.5079], ["Nb", 0.126, 0.3324, 0.8518], ["Zr", 0.8073, 0.2076, 0.8186], ["O", 0.4204, 0.6531, 0.4496], ["Nb", 0.4922, 0.0832, 0.7774], ["Zr", 0.6877, 0.8815, 0.5326], ["O", 0.9453, 0.513, 0.3701], ["O", 0.2697, 0.2438, 0.3485], ["O", 0.2516, 0.4496, 0.5101], ["O", 0.8115, 0.0069, 0.7206], ["O", 0.4437, 0.708, 0.3006], ["O", 0.0077, 0.7407, 0.7811], ["O", 0.7525, 0.3, 0.3425], ["O", 0.6244, 0.0381, 0.791], ["O", 0.9871, 0.0452, 0.6519], ["O", 0.9987, 0.7321, 0.4267], ["O", 0.193, 0.4069, 0.2963], ["Zr", 0.4581, 0.7211, 0.3765], ["Zr", 0.0453, 0.7481, 0.2805], ["O", 0.6595, 0.6918, 0.4871], ["O", 0.5537, 0.9449, 0.5214], ["O", 0.7747, 0.8176, 0.5858], ["O", 0.6828, 0.2499, 0.6656], ["Nb", 0.8624, 0.6986, 0.7312], ["O", 0.8106, 0.0241, 0.8297], ["O", 0.4916, 0.703, 0.5517], ["O", 0.2286, 0.2977, 0.5973], ["O", 0.4908, 0.0509, 0.6135], ["Nb", 0.3967, 0.311, 0.5893], ["O", 0.4752, 0.9175, 0.3734], ["Nb", 0.7933, 0.9145, 0.6426], ["O", 0.2409, 0.624, 0.3615], ["Nb", 0.445, 0.368, 0.3689], ["Nb", 0.4675, 0.0334, 0.5417], ["O", 0.8535, 0.5844, 0.286], ["O", 0.5151, 0.3184, 0.642], ["Nb", 0.1883, 0.7896, 0.7966], ["Nb", 0.269, 0.5878, 0.2783], ["Nb", 0.7269, 0.9051, 0.7781], ["O", 0.9694, 0.2707, 0.4635], ["Nb", 0.4612, 0.1404, 0.6688], ["O", 0.704, 0.527, 0.7461], ["O", 0.424, 0.1921, 0.5432], ["O", 0.9455, 0.2964, 0.8696], ["O", 0.3261, 0.5737, 0.2139], ["O", 0.5812, 0.3991, 0.3221], ["Nb", 0.9103, 0.5914, 0.5568], ["O", 0.0311, 0.1241, 0.2755], ["O", 0.8182, 0.3519, 0.7664], ["Nb", 0.1463, 0.0267, 0.6867], ["O", 0.7437, 0.5643, 0.3992], ["O", 0.6573, 0.83, 0.3907], ["O", 0.1444, 0.8009, 0.3493], ["Nb", 0.9979, 0.1962, 0.7083], ["O", 0.1755, 0.3411, 0.6928], ["O", 0.5666, 0.0779, 0.2658], ["O", 0.7963, 0.7706, 0.6815], ["O", 0.2701, 0.804, 0.4378], ["O", 0.5441, 0.2443, 0.7387], ["O", 0.4835, 0.338, 0.4343], ["Nb", 0.0959, 0.2266, 0.3275], ["O", 0.0014, 0.0615, 0.381], ["O", 0.8206, 0.4394, 0.5948], ["O", 0.3125, 0.0573, 0.7202], ["O", 0.2902, 0.1141, 0.6325], ["O", 0.2137, 0.558, 0.6003], ["O", 0.1529, 0.1856, 0.8369], ["O", 0.2675, 0.753, 0.7469], ["O", 0.7575, 0.5082, 0.5048], ["O", 0.6171, 0.2172, 0.8344], ["O", 0.6561, 0.2099, 0.5416], ["O", 0.5969, 0.8464, 0.6603], ["Nb", 0.3772, 0.0001, 0.4086], ["O", 0.7457, 0.3309, 0.4439], ["O", 0.1804, 0.6735, 0.8466], ["O", 0.1046, 0.8923, 0.2315], ["Zr", 0.5924, 0.318, 0.4908], ["O", 0.7498, 0.1235, 0.4056], ["Nb", 0.7482, 0.3986, 0.7151], ["O", 0.9607, 0.8462, 0.3229], ["Nb", 0.7695, 0.4785, 0.3411], ["O", 0.4913, 0.4318, 0.5304], ["O", 0.7944, 0.7882, 0.7802], ["O", 0.8954, 0.5635, 0.694], ["Nb", 0.2787, 0.4652, 0.6405], ["O", 0.9083, 0.2449, 0.6637], ["O", 0.491, 0.998, 0.7124], ["O", 0.965, 0.3195, 0.5628], ["Nb", 0.0343, 0.8937, 0.3851], ["O", 0.7684, 0.0239, 0.3256], ["O", 0.1515, 0.654, 0.2649], ["Nb", 0.4519, 0.5767, 0.5048], ["O", 0.3104, 0.7997, 0.6486], ["Zr", 0.7843, 0.233, 0.6006], ["O", 0.3307, 0.9703, 0.814], ["O", 0.0581, 0.5787, 0.5335], ["O", 0.9714, 0.2461, 0.7717], ["O", 0.0539, 0.5047, 0.446], ["O", 0.0467, 0.8482, 0.6937], ["O", 0.4761, 0.1369, 0.364], ["Nb", 0.1317, 0.6666, 0.4022], ["O", 0.0396, 0.7149, 0.6069], ["Nb", 0.8101, 0.9947, 0.4035], ["O", 0.7588, 0.0332, 0.5929], ["O", 0.4457, 0.4923, 0.6233], ["O", 0.448, 0.527, 0.3706], ["O", 0.9208, 0.7464, 0.519], ["Nb", 0.8118, 0.6803, 0.4607], ["O", 0.536, 0.7951, 0.7607], ["Nb", 0.4477, 0.7975, 0.7006], ["Nb", 0.8885, 0.3334, 0.4081], ["O", 0.3528, 0.6097, 0.6895], ["O", 0.4664, 0.089, 0.468], ["Zr", 0.6271, 0.0927, 0.3335], ["O", 0.2173, 0.0124, 0.4077], ["H", 0.4095, 0.6232, 0.195], ["H", 0.0858, 0.966, 0.2312], ["H", 0.7924, 0.9843, 0.298], ["H", 0.5149, 0.0822, 0.2382], ["H", 0.1234, 0.1389, 0.8046], ["H", 0.2201, 0.49, 0.7716], ["H", 0.6179, 0.3013, 0.8397], ["H", 0.2096, 0.6079, 0.8353]]}, "definitions": "The barrier for holes is the channel's valence edge less the insulator's, and that for electrons is the insulator's conduction edge less the channel's. By our own rule, the glass's valence edge passes over one filled level for every 20 anions, which in oxides usually puts it 0.2 to 0.7 eV under the highest, and with nitrogen can put it further. Its conduction edge passes over up to as many empty levels that are spread over fewer than ten atoms.", "run_times": ["r²SCAN and HSE06 on the channel in our DFT code, 2 runs (3 to 12 atoms): 24 to 45 s each on 16 vCPUs (AMD EPYC, Intel Xeon).", "melt, quench and vibrations of the glass with PET-MAD, 6 runs (102 atoms): 2,192 to 2,818 s each on 4 vCPUs (AMD EPYC).", "r²SCAN relaxation of the glass in our DFT code, 6 runs (102 atoms): 332 to 921 s each on 16 vCPUs (AMD EPYC, Intel Xeon).", "levels of the glass in our DFT code, once with HSE06 and twice with dielectric-dependent PBE0, 6 runs (102 atoms): 300 to 539 s each on 16 vCPUs (AMD EPYC).", "melt and quench of the film with PET-MAD, 16 runs (131 atoms): 1,866 to 2,802 s each on 4 vCPUs (AMD EPYC).", "relaxation of the sheet on the film with PET-MAD and D3, 16 runs (167 atoms): 266 to 1,051 s each on 4 vCPUs (AMD EPYC).", "r²SCAN+rVV10 relaxation of the stack in our DFT code, 16 runs (167 atoms): 84 to 233 s each on 16 vCPUs (AMD EPYC, Intel Xeon)."]}